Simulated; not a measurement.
{"formula": "PtZn2In", "space_group": "P6_3/mmc", "property": "optical response and colour of a metal", "method": {"name": "r²SCAN", "program": "dft", "known_error": "In our tests on 21 metals, its reflectance near 633 nm missed the measured one by 4 percentage points in the median, but by 19 to 28 in copper, TiN and AuAl₂, and in an earlier test by 38 in VN."}, "notes": ["The spectrum is that of independent particles, without local fields or spin–orbit coupling. The free electrons' damping isn't calculated, but taken as 0.1 eV. The transitions between bands are smeared by 0.1 eV, and their lifetimes, which would smooth peaks and dips, are left out.", "A reflectance is a flat surface's at normal incidence, and the colour is that of its mirror reflection in daylight. They and ε are means over polarisations. The film is free-standing and has that mean ε, and the sunlight is AM1.5G. The sphere is far smaller than the wavelength, and a value for a range is a mean over photon energy.", "The lowest plasmon is taken as the first energy at which ε₁ rises through zero with an ε₂ under 2, or under 5 if that zero is sharp. The strongest peak of energy loss can lie far higher. Over 8 eV ε₁ often grazes zero, so the plasmon can be many eV wide, and another zero could have counted. Its energy hasn't been tested against measurement."], "values": {"unscreened_plasma_energy_of_free_electrons_eV": 6.37, "least_unscreened_plasma_energy_over_polarisations_eV": 5.05, "polarisation_of_plasmon_and_onset": "across c", "lowest_plasmon_eV": 12.82, "interband_onset_eV": null, "reflectance_percent": {"450 nm": 62, "550 nm": 57, "633 nm": 54, "650 nm": 53}, "permittivity_at_633_nm": {"ε1": 2.5, "ε2": 20}, "interband_ε2": {"0.5 eV": 38, "0.75 eV": 26, "1 eV": 14, "1.25 eV": 9.7, "1.5 eV": 14, "2 eV": 20, "3 eV": 15, "5 eV": 5.9}, "colour_CIELAB": {"L*": 80, "a*": -1, "b*": -5, "C*": 5}, "sunlight_absorbed_by_an_opaque_piece_percent": 37, "daylight_through_a_10_nm_film_percent": 20, "width_of_hyperbolic_range_eV": 0.0, "absorption_of_a_small_sphere_in_water_um2_per_um3": {"400 to 700 nm": 12, "700 to 1350 nm": 6.8}, "mean_interband_ε2_from_800_to_2500_nm": 18}, "structure": {"cell": {"a": 4.524, "c": 7.87}, "sites": [["Pt", "2c", "1/3", "2/3", 0.25], ["Zn", "4f", "1/3", "2/3", 0.5761], ["In", "2b", 0, 0, 0.25]], "relaxed_in": "r²SCAN", "starting_structure": "a calculated one from the Alexandria database"}, "ground_state": {"method": "r²SCAN", "program": "dft", "energy_above_hull_meV_per_atom": 127, "magnetic_order": "none"}, "notes_on_the_results": {"notes": ["The free electrons' plasma energy is 6.37 eV (6.9 across c and 5.1 along c). The plasmon is given for light polarised across c, where the crystal conducts best. With the transitions between bands, the lowest plasmon lies at 12.82 eV, where that polarisation's ε₁ rises through zero and ε₂, with the free electrons' part, is 1.1.", "Up to 8 eV, the mean ε₂ of the transitions between bands has local peaks of 23 at 2.5 eV and 7.4 at 5.7 eV. For light polarised across c, the ε₂ of the transitions between bands is already over 1 at 0.3 eV, the lowest energy that is looked at, so no onset is given. A clear window, in which it stays under 1 just above the plasmon, is looked for only where the plasmon lies under 5 eV.", "At 633 nm, by axis, ε is −3.6 + 22i across c and 15 + 15i along c. Depending on the polarisation, it reflects 59% across c and 44% along c, a contrast of 14 points by the unrounded values.", "Between 0.5 and 5 eV, a small sphere of it in water absorbs with its most prominent peak at 4.47 eV, where its cross-section for each volume is 87 μm² per μm³ and ε is −2.5 + 5.2i for the polarisation that absorbs most. The sphere's plasmon needs ε₁ near −3.5 and a small ε₂.", "From 1.29 eV to 2.57 eV, ε₁ is negative for one polarisation and positive for another, and that is the widest of several such stretches. But to count as hyperbolic it has to be larger in size than ε₂ in both, and no such range is 0.05 eV wide. Within that stretch it comes nearest at 1.41 eV, where ε is −6.8 + 15i across c and 4.5 + 10i along c."]}, "run_times": {"this_property": ["r²SCAN single point with independent-particle optics (8 atoms, 600 k-points, 108 bands, k·p interpolation between the k-points): 91 s on 4 vCPUs (Intel Xeon)."]}}